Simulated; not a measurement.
{"formula": "CsPbCl3", "space_group": "Pm-3m", "property": "the elastic constants, and the bulk, shear and Young's moduli, in HSE06+D3", "method": {"name": "small strains in HSE06, starting from the crystal as relaxed in HSE06+D3", "program": "dft", "run_in": "HSE06+D3", "as_run": ["The DFT code strained the relaxed crystal in HSE06+D3. Its stresses are corrected for a coarse k-mesh by runs of r²SCAN+rVV10."], "in_general": "The crystal is relaxed in HSE06, with D3 dispersion if its ground state is in HSE06+D3 or has layers, chains or molecules, and strained slightly along each independent direction, in its magnetic order. Each cell's atoms are relaxed on a coarse k-mesh, and r²SCAN's change of stress on a fine one corrects for that, except in magnetic, correlated or nearly gapless insulators. The moduli are Hill's means at 0 K. The DFT code relaxes the crystal and each strained cell's atoms, and gives the stresses. Our own scripts combine them and fit the constants."}, "notes": ["The DFT code strained the relaxed crystal in HSE06+D3. Its stresses are corrected for a coarse k-mesh by runs of r²SCAN+rVV10."], "caution": "Some of these results are doubtful; see the notes after them.", "structure": {"cell": {"a": 5.627}, "sites": [["Cs", "1a", 0, 0, 0], ["Pb", "1b", 0.5, 0.5, 0.5], ["Cl", "3c", 0, 0.5, 0.5]], "relaxed_in": "HSE06+D3", "starting_structure": "a calculated one from the Materials Project"}, "values": {"bulk_modulus_in_HSE06+D3_in_GPa": 25, "shear_modulus_in_HSE06+D3_in_GPa": 11, "Young's_modulus_in_HSE06+D3_in_GPa": 28}, "notes_on_the_results": {"notes": ["Elastic constants in GPa (atoms relaxed under strains of about 1%): C₁₁ = 60.1, C₁₂ = 8.0, C₄₄ = 5.4.", "A polycrystal, by Hill's mean: bulk modulus 25.3 GPa, shear modulus 10.8 GPa, Young's modulus 28.3 GPa, Poisson's ratio 0.31. The crystal is so anisotropic that the mean is only a rough guide, since Reuss's and Voigt's bounds put the shear modulus between 7.9 and 13.7 GPa.", "Held at the hybrid's lattice and not its own, and with its atoms relaxed, r²SCAN+rVV10 gives a bulk modulus of 26.6 GPa and a shear modulus of 11.0 GPa."]}, "run_times": {"this_calculation": ["r²SCAN+rVV10 relaxation in a fixed cell for the elastic constants, 3 runs (5 atoms, 5×5×5 k-mesh, 1 step): 7 to 11 s each on 4 vCPUs, summing to 29 s.", "HSE06+D3 relaxation in a fixed cell for the elastic constants, 2 runs (5 atoms, 32 k-points, 1 step): 14 s each on 16 vCPUs.", "r²SCAN+rVV10 single point for the elastic constants, 4 runs (5 atoms): from 5 s to 10 s (both of those: 5×5×5 k-mesh) on 4 vCPUs, summing to 33 s.", "Together these used 12 vCPU-minutes."]}}